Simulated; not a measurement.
{"formula": "MgCuSb", "space_group": "F-43m", "property": "Seebeck coefficient against doping and temperature", "of": {"carriers": "electrons"}, "method": {"name": "Boltzmann equation at a constant relaxation time, on r²SCAN's bands with spin–orbit coupling", "program": "The DFT code and BoltzTraP2 26.3.1", "known_error": "In our tests on six undoped semimetals at 300 K, it had the wrong sign in four, and missed the measured coefficients by 9 to 177 μV/K. In later tests with the DFT code on ScAs and WSi₂, whose bands overlap by over 1 eV, it had the right signs, and missed their small coefficients by up to 7 μV/K. Our only test on a doped crystal whose bands overlap by over 0.1 eV in r²SCAN was Cu₃SbSe₄, which is really a semiconductor, and there it missed measured coefficients by up to 340 μV/K."}, "notes": ["BoltzTraP2 interpolated the bands from 636 k-points that symmetry leaves distinct, and misses further points near the edges by about 1 meV.", "Each mass is that of one parabolic band with as many electrons and the same conductivity or Seebeck coefficient. Those are of the electrons alone, and count the undoped crystal's own among them.", "While one sign of carrier conducts, the coefficient depends on how the relaxation time changes with energy, and not on its length. The second set of values has scattering in proportion to the density of states, which in doped crystals missed measurements by more, nearly always falling short, and sometimes had the wrong sign. Among undoped semimetals it had the measured sign in CoSi, NbP, NbAs, TaAs and ScAs, but on r²SCAN's bands not in Fe₂VAl.", "Doping only moves the Fermi level in the static crystal's bands, which is crude at 10²¹ per cm³. Phonon drag and polarons are left out, and whether the crystal can be so doped or so heated isn't calculated."], "caution": "Some of these results are doubtful; see the notes after them.", "structure": {"cell": {"a": 6.186}, "sites": [["Mg", "4a", 0, 0, 0], ["Cu", "4c", 0.25, 0.25, 0.25], ["Sb", "4b", 0.5, 0.5, 0.5]], "relaxed_in": "r²SCAN", "starting_structure": "a measured one from the Crystallography Open Database"}, "values": {"net_doping_per_cm3": [1e+18, 1e+19, 1e+20, 1e+21], "seebeck_coefficient_microvolt_per_K": {"300 K": [0, 0, -1, -11], "600 K": [0, -1, -3, -21], "900 K": [0, 0, -3, -30]}, "seebeck_coefficient_with_scattering_by_density_of_states_microvolt_per_K": {"300 K": [0, 0, -1, -8], "600 K": [2, 2, 0, -14], "900 K": [5, 5, 2, -18]}, "conductivity_over_relaxation_time_1e18_per_ohm_m_s": {"300 K": [90, 90, 91, 100], "600 K": [93, 93, 93, 110], "900 K": [97, 97, 97, 110]}, "undoped_seebeck_coefficient_microvolt_per_K": {"300 K": 0, "600 K": 0, "900 K": 0}, "undoped_seebeck_coefficient_with_scattering_by_density_of_states_microvolt_per_K": {"300 K": 0, "600 K": 2, "900 K": 5}, "undoped_conductivity_over_relaxation_time_1e18_per_ohm_m_s": {"300 K": 90, "600 K": 93, "900 K": 97}, "undoped_carriers_of_each_sign_per_cm3": {"300 K": 5e+20, "600 K": 5.2e+20, "900 K": 5.6e+20}, "fermi_level_above_the_conduction_band_bottom_eV": {"300 K": [0.29, 0.29, 0.31, 0.48], "600 K": [0.29, 0.29, 0.31, 0.47], "900 K": [0.29, 0.29, 0.3, 0.47]}, "conductivity_mass_in_electron_masses": {"300 K": [0.33, 0.34, 0.34, 0.37], "600 K": [0.34, 0.34, 0.34, 0.37], "900 K": [0.35, 0.35, 0.35, 0.38]}, "seebeck_mass_in_electron_masses": {"300 K": [0.76, 0.76, 0.77, 0.84], "600 K": [0.78, 0.78, 0.78, 0.86], "900 K": [0.8, 0.8, 0.81, 0.88]}, "highest_power_factor_over_relaxation_time_1e10_W_per_m_K2_s": {"300 K": 1.2, "600 K": 4.7, "900 K": 10}, "doping_at_that_power_factor_per_cm3": {"300 K": 1e+21, "600 K": 1e+21, "900 K": 1e+21}, "seebeck_coefficient_at_that_power_factor_microvolt_per_K": {"300 K": -11, "600 K": -21, "900 K": -30}, "overlap_of_these_bands_eV": 0.73}, "ground_state": {"method": "r²SCAN", "program": "dft", "energy_above_hull_meV_per_atom": 0, "magnetic_order": "none"}, "notes_on_the_results": {"notes": ["The undoped crystal's own electrons and holes change the coefficient by 10 μV/K or more up to 10²¹ per cm³ at 300 K, up to 10²¹ at 600 K and up to 10²¹ at 900 K, and the second set's often at heavier doping and lower temperature too. Those values hang on the overlap, and on giving electrons and holes the same relaxation time. r²SCAN can close a real gap. HSE06 gives these bands no gap.", "The bands have an overlap of 0.73 eV, against an overlap of 0.55 eV without spin–orbit coupling. A narrow gap or an overlap can change much with the method, and these results with it.", "Within 0.3 eV of their bottom, the conduction bands have minima at X (3 valleys). Valleys with a barrier of under 15 meV between them count as one.", "If the real crystal has a gap, even HSE06 may leave it too narrow or closed, since the structure was relaxed without one, which can move the bonds that set it.", "The undoped values hang on the overlap, and the coefficient above all on the assumption that electrons and holes have the same relaxation time.", "The highest power factor is sought among the dopings of 10¹⁷ to 10²¹ per cm³ that give the coefficient the carriers' own sign, and leave the Fermi level within 0.5 eV of the overlap. At 300, 600 and 900 K it is still rising at one of those limits. At 300, 600 and 900 K its coefficient is under 100 μV/K in size, so the carriers' own conduction of heat would leave a poor thermoelectric."]}, "run_times": {"this_property": ["r²SCAN+SOC single point with band energies, 2 runs (3 atoms, 1,024 k-points): 17 s (bands at 35 k-points) and 25 s (bands at 143 k-points) on 4 vCPUs (AMD EPYC).", "r²SCAN+SOC single point with band energies, 2 runs (3 atoms, 1,024 k-points): 11 s (bands at 252 k-points) and 13 s (bands at 246 k-points) on 16 vCPUs (AMD EPYC).", "BoltzTraP2, band interpolation and Boltzmann transport (3 atoms, 10 bands, 636 irreducible k-points): 33 s on 4 vCPUs (Intel Xeon).", "BoltzTraP2, band interpolation and search for valleys (3 atoms, 10 bands, 636 irreducible k-points): 38 s on 4 vCPUs (AMD EPYC).", "Together these used 14 vCPU-minutes."]}}